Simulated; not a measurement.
{"formula": "BaGaN", "space_group": "Pmma", "property": "orbital make-up of the electronic states", "method": {"name": "r²SCAN+rVV10, with Löwdin's projections of the states", "program": "our DFT code", "known_error": "In our tests on 61 crystals, our DFT code and VASP agreed within 0.05 eV on a centre and 1 point on a share nine times in ten, but another choice of orbitals often changes a share by 10 to 60% of itself, and typically moves a centre by 0.1 eV, or by 0.3 for an early metal's d and 0.7 for a metal's p."}, "notes": ["Our DFT code projects the states on free atoms' orbitals, made orthogonal by Löwdin's method, and our own script averages over energy, so counts and shares are approximate.", "A shell's centre is the mean energy of the middle 80% of its filled states, over all its element's atoms, and its marks are the means around their 10% and 90% points. Its count includes its share of the bonds, so a formally empty shell has one too.", "What a shell has below the lowest energy that is counted, as in the 2s bands of N, O and F, is left out, so its count can be short.", "Energies are from the Fermi level, and states are counted down to −12 eV, or −17 for Ba 5p and Ga 4s. A shell may have gaps between its marks, so its centre is a mean and needn't be a level. Weight in a distant band can pull a mark far out, and the centre too.", "Densities of states are of both spins, and are converged to about 5%, except beside narrow peaks and in dips. Those at the Fermi level are averaged over about 0.1 eV, so beside a steep edge they take in its tail.", "The rest of the states lies in shells that aren't named, such as most elements' outer s, or in no orbital, as between the atoms. Most metals' empty p shells aren't projected on, so their neighbours' counts and shares take in part of that weight.", "The empty d shell of Ba is projected on for the shares, and not for the counts.", "The d shell of Ba is wide enough to take in part of the neighbours' states, so its weight at the Fermi level can be too high.", "These states are calculated without spin–orbit coupling, which would split Ba 5p."], "caution": "The crystal's structure or ground state is in some doubt; see the notes after the results.", "structure": {"cell": {"a": 5.991, "b": 3.754, "c": 6.038}, "sites": [["Ba", "2e", 0.25, 0, 0.2472], ["Ga", "2f", 0.25, 0.5, 0.8024], ["N", "2b", 0, 0.5, 0]], "relaxed_in": "r²SCAN+rVV10", "starting_structure": "a calculated one from the Alexandria database"}, "values": {"filled_shells": {"Ba 5p": {"electrons_per_atom": 5.9, "centre_eV": -12.66, "lower_mark_eV": -13.7, "upper_mark_eV": -11.6}, "Ga 4s": {"electrons_per_atom": 1.3, "centre_eV": -5.27, "lower_mark_eV": -13.0, "upper_mark_eV": -1.0}, "Ga 4p": {"electrons_per_atom": 1.6, "centre_eV": -1.94, "lower_mark_eV": -4.4, "upper_mark_eV": -0.3}, "N 2p": {"electrons_per_atom": 4.4, "centre_eV": -2.21, "lower_mark_eV": -5.6, "upper_mark_eV": -0.6}}, "states_at_the_fermi_level_per_eV_per_atom": 0.16, "mean_states_per_eV_per_atom_in_ranges_from_the_fermi_level": {"−1.5 to 0 eV": 0.51, "−0.3 to 0 eV": 0.53, "0 to 0.3 eV": 0.061, "0 to 1.5 eV": 0.13}, "shares_at_the_fermi_level_percent": {"Ga 4p": 33, "N 2p": 31, "Ba 5d": 26, "Ga 4s": 5, "the rest": 6}, "states_at_the_fermi_level_per_eV_per_atom_of_its_element": {"Ba 5d": 0.12, "Ga 4s": 0.021, "Ga 4p": 0.16, "N 2p": 0.15}}, "ground_state": {"method": "r²SCAN+rVV10", "program": "our DFT code", "energy_above_hull_meV_per_atom": 38, "magnetic_order": "none"}, "notes_on_the_results": {"notes": ["Within 1.5 eV of the Fermi level the density of states, per eV and atom and averaged over about 0.1 eV, is highest (0.78) at the lower end of that range. Within 1.5 eV of the Fermi level it is lowest (0.054) at +0.20 eV.", "The remaining notes are on the crystal's structure and ground state.", "The ground state's bands, in r²SCAN+rVV10, touch or overlap only slightly, and that functional can close a real gap."]}, "run_times": {"this_property": ["Our DFT code, r²SCAN+rVV10 single point with density of states, 2 runs (6 atoms, 360 k-points, 2,178-point k-mesh for the density of states): 12 to 17 s each on 16 vCPUs (AMD EPYC).", "Of these, the runs added for the analysis of the shells (methods run: r²SCAN+rVV10) used 4.5 vCPU-minutes.", "Of these, the runs added for the analysis of the Fermi level (methods run: r²SCAN+rVV10) used 3.2 vCPU-minutes.", "A calculation may also rest on runs that weren't added for it."]}}